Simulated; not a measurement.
{"formula": "Sr5CaO6", "space_group": "C2/m", "property": "lattice thermal conductivity", "of": {"temperature_K": 300}, "method": {"name": "the phonons' Boltzmann equation with three-phonon, four-phonon and isotope scattering, and wave-like tunnelling between branches, on forces from r²SCAN", "program": "The DFT code, phono3py 4.13 and FourPhonon 1.3, with our own scripts for the force constants", "known_error": "In our test of r²SCAN near 300 K on 44 crystals that are bonded in three dimensions, it lay typically 13% above single crystals' measured values and 50% above polycrystals', and one in ten was off by a factor of 2."}, "notes": ["Sr and Ca are ordered here on sites with like surroundings, over which a real sample may mix them at random. The conductivity is the ordered model's. Scattering by disorder is left out, so the disordered alloy's may be several times lower, above all where it mixes unlike masses.", "The conductivity is a mean over directions, for the perfect lattice as it is at 0 K, whether or not that survives to this temperature.", "The force constants were fitted to the forces in 118 randomly displaced supercells, with Born charges found by perturbation theory with r²SCAN.", "The strongest bonds set the cubic forces' share, which says little of a loosely held atom.", "The carriers' medians are weighted by the heat that each mode carries, and that of the free path needn't be the product of the other two. These medians follow whichever modes still carry the heat, so more scattering can raise them.", "Branches are counted from the lowest at each wavevector.", "The phonons' mesh has 810 wavevectors, and a listed mode's share of the heat is that of all its equivalent wavevectors together. The modes nearest Γ also stand for the longer waves that the mesh misses, so their shares, and those of the lowest frequencies, depend on the mesh.", "Tunnelling between branches is in the conductivity, and is left out of the shares of the heat and of the medians.", "The grains' walls are taken to scatter every phonon. The values by axis within one grain have the bulk crystal's tunnelling.", "This cell is nearly made up of copies of a smaller one, whose branches it folds together, so tunnelling's share isn't settled. In our test, on structures that a learned potential relaxed and with its forces, practically pure MgO, Si and AlN in cells of 16 to 64 atoms got 11 to 25% less conductivity than in their own cells, and up to 22% of it counted as tunnelling, against under 1%.", "An element's sites are numbered in the order in which the structure lists them.", "Wavevectors q are in the reciprocal axes of the conventional cell.", "The remaining notes are on the crystal's structure and ground state.", "The gap in r²SCAN is typically 20 to 30% too narrow, by our tests."], "structure": {"cell": {"a": 6.251, "b": 10.829, "c": 6.247, "beta": 109.48}, "sites": [["Sr", "2a", 0, 0, 0], ["Sr", "4g", 0, 0.3349, 0], ["Sr", "4h", 0, 0.1669, 0.5], ["Ca", "2d", 0, 0.5, 0.5], ["O", "4i", 0.2581, 0, 0.744], ["O", "8j", 0.2436, 0.3383, 0.7456]], "relaxed_in": "r²SCAN", "starting_structure": "a calculated one from the Alexandria database"}, "values": {"conductivity_W_per_m_K": 6.6, "conductivity_by_axis_W_per_m_K": {"a": 6.9, "b": 6.7, "c": 6.6}, "principal_conductivities_W_per_m_K": [6.0, 6.7, 7.1], "isotopically_pure_conductivity_W_per_m_K": 6.6, "conductivity_in_100_nm_grains_W_per_m_K": 3.7, "conductivity_by_axis_within_one_100_nm_grain_W_per_m_K": {"a": 3.8, "b": 3.7, "c": 3.7}, "frequency_below_which_heat_is_carried_in_100_nm_grains_cm-1": {"50%": 82, "90%": 171}, "percent_of_heat_by_the_lowest_three_branches_in_100_nm_grains": 71, "lattice_thermal_diffusivity_mm2_per_s": 3.0, "isochoric_heat_capacity_MJ_per_m3_K": 2.22, "heat_carriers": {"median_free_path_nm": 59, "median_speed_km_per_s": 3.3, "median_lifetime_ps": 16, "percent_of_heat_capacity_that_carries_half_the_heat": 0.44}, "frequency_below_which_heat_is_carried_cm-1": {"50%": 53, "90%": 137}, "percent_of_heat_by_frequency_cm-1": {"0 to 40": 35, "40 to 60": 20, "60 to 80": 13, "80 to 100": 13, "100 to 120": 6, "120 to 140": 4, "140 to 160": 3, "160 to 180": 2, "over 180": 5}, "percent_of_heat_by_branch": {"1": 39, "2": 25, "3": 20, "4": 2, "5": 1, "6": 1, "7 to 36": 13}, "modes_that_carry_the_most_heat": [{"branch": 1, "at": "q = (0, 1/5, 0)", "equivalent_wavevectors": 2, "frequency_cm-1": 22, "speed_km_per_s": 3.5, "lifetime_ps": 300, "percent_of_heat": 5.6}, {"branch": 1, "at": "q = (1/9, 0, −1/9)", "equivalent_wavevectors": 2, "frequency_cm-1": 25, "speed_km_per_s": 3.4, "lifetime_ps": 260, "percent_of_heat": 4.5}, {"branch": 2, "at": "q = (1/9, 0, −1/9)", "equivalent_wavevectors": 2, "frequency_cm-1": 25, "speed_km_per_s": 3.4, "lifetime_ps": 260, "percent_of_heat": 4.5}, {"branch": 1, "at": "q = (1/9, 1/5, 0)", "equivalent_wavevectors": 4, "frequency_cm-1": 30, "speed_km_per_s": 3.4, "lifetime_ps": 140, "percent_of_heat": 4.2}, {"branch": 1, "at": "q = (0, 1/5, 1/9)", "equivalent_wavevectors": 4, "frequency_cm-1": 30, "speed_km_per_s": 3.4, "lifetime_ps": 120, "percent_of_heat": 3.6}, {"branch": 3, "at": "q = (1/9, 0, 0)", "equivalent_wavevectors": 2, "frequency_cm-1": 38, "speed_km_per_s": 5.9, "lifetime_ps": 50, "percent_of_heat": 2.6}, {"branch": 3, "at": "q = (0, 0, 1/9)", "equivalent_wavevectors": 2, "frequency_cm-1": 38, "speed_km_per_s": 6.0, "lifetime_ps": 46, "percent_of_heat": 2.4}, {"branch": 1, "at": "q = (1/9, 1/5, 1/9)", "equivalent_wavevectors": 4, "frequency_cm-1": 41, "speed_km_per_s": 3.2, "lifetime_ps": 96, "percent_of_heat": 2.1}], "heat_capacity_weighted_anharmonic_linewidth_percent_of_frequency": 3.0, "cubic_forces_at_classical_thermal_displacements_percent_of_harmonic": 15, "four_phonon_percent_of_heat_carrying_phonons_scattering": 7, "tunnelling_percent_of_conductivity": null}, "ground_state": {"method": "r²SCAN", "program": "dft", "energy_above_hull_meV_per_atom": 17, "magnetic_order": "none"}, "notes_on_the_results": {"notes": ["The direction of the lowest principal value lies 29° from the normal to a and b.", "The conductivity would be 8% higher without four-phonon scattering, and unchanged in the relaxation-time approximation.", "Our own correction for the longest sound waves, which phono3py's mesh samples poorly, gives 15% of the conductivity.", "Tunnelling isn't calculated again for the mean values without four-phonon scattering, with one isotope of each element and in grains, but is held at 0.43 W/(m K).", "By the fitted force constants, the lowest optical mode at Γ is 113 cm⁻¹, moving the atoms mostly along a, with 94% of its kinetic energy on Sr (48% on Sr3 and 25% on Sr1); and the lowest mode of the waves that double the cell, at q = (0, 0, 1/2), is 82 cm⁻¹, moving the atoms mostly along a, with 95% of its kinetic energy on Sr (58% on Sr2 and 37% on Sr1).", "A separate calculation of its harmonic spectrum, by frozen waves, found no imaginary mode at its own wavevectors."]}, "run_times": {"this_property": ["Drawing of randomly displaced supercells: 1 s on 4 vCPUs (Intel Xeon).", "r²SCAN single point, 104 runs: from 8 s (36 atoms, 4 k-points) to 30 s (60 atoms, 4 k-points) on 4 vCPUs (AMD EPYC), summing to 32 min.", "r²SCAN single point, 18 runs: from 9 s (48 atoms, 2×2×2 k-mesh) to 24 s (60 atoms, 2×2×2 k-mesh) on 16 vCPUs (AMD EPYC), summing to 4.0 min.", "r²SCAN DFPT permittivity and Born charges with their ground state (12 atoms, 60 k-points, further k-points of its own for the field's response): 12 s on 16 vCPUs (AMD EPYC).", "phono3py and FourPhonon, phonon Boltzmann transport with three-phonon scattering and randomly sampled four-phonon processes, after a fit of force constants to given forces (12 atoms, 810 three-phonon q-points): 5.0 min on 16 vCPUs (AMD EPYC).", "Together these used 4.6 vCPU-hours."]}}